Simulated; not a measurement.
{"formula": "Cr2Ni9Ir", "space_group": "P-1", "property": "magnetic ground state among collinear orders", "method": {"name": "r²SCAN", "program": "dft", "known_error": "On metals of V to Ni other than oxides and halides in our tests, it told rightly whether a magnet has a net moment or is an antiferromagnet in 82 of 96, made strong magnets' net moments 14% too large on average, and gave moments to 13 of 22 that have no magnetic order. Its competing phases and elements may have used any of our builds. Put on one zero, their energies agreed within 0.13 meV per atom in nine of ten, but about one magnetic run in fifty ended in another state."}, "notes": ["The moments are spins alone, and a site's is that within a sphere whose radius is about 0.4 of its atom's shortest bond.", "A label such as Ni1 counts that element's sites, in the structure's order.", "The values with spin–orbit coupling rest on a further run, with no atom moved and the spins started along c. All the others leave it out.", "Moments that are too large can reverse the polarisation's sign, as they do in iron.", "r²SCAN puts the magnetic metals Cr, Fe and Co too low in energy beside many of their compounds, so one that has been made can seem unstable, most of all where that element is among its competing phases.", "In our tests r²SCAN made most magnetic metals' net moments too large, a few by over half. A weak moment can be several times too large, and even a large one may not be real."], "caution": "Some of these results are doubtful; see the notes after them.", "structure": {"cell": {"a": 4.355, "b": 5.621, "c": 6.151, "alpha": 111.25, "beta": 90.02, "gamma": 104.98}, "sites": [["Cr", "2i", 0.4158, 0.7474, 0.9191], ["Ni", "1a", 0, 0, 0], ["Ni", "2i", 0.0821, 0.7524, 0.5851], ["Ni", "2i", 0.1649, 0.5032, 0.166], ["Ni", "2i", 0.2452, 0.2407, 0.7515], ["Ni", "2i", 0.3285, 0.9965, 0.3377], ["Ir", "1h", 0.5, 0.5, 0.5]], "relaxed_in": "r²SCAN", "starting_structure": "a calculated one from the Alexandria database"}, "values": {"magnetic_order": "ferrimagnetic", "kind_of_order_is_decided_in_this_method": true, "net_moment_μB_per_formula_unit": 4.87, "magnetisation_T": 0.42, "site_moments_μB": {"Cr": [2.51, -2.55], "Ni1": [0.55, 0.41], "Ni2": [0.64, 0.57], "Ni3": [0.47, 0.4], "Ni4": 0.61, "Ni5": [0.69, 0.6], "Ir": [0.44, 0.15]}, "spin_polarisation_at_fermi_level_percent": -30, "with_spin_orbit": {"sizes_of_spin_moments_μB": {"Cr": 2.53, "Ni": {"from": 0.38, "to": 0.67}, "Ir": {"from": 0.12, "to": 0.4}}, "net_spin_moment_μB_per_formula_unit": 4.68}, "without_it_on_the_same_k_points": {"sizes_of_spin_moments_μB": {"Cr": 2.53, "Ni": {"from": 0.4, "to": 0.69}, "Ir": {"from": 0.15, "to": 0.44}}, "net_spin_moment_μB_per_formula_unit": 4.87}, "list_of_orders": [{"order": "the ground state's order (spins opposed in all of the Cr–Cr pairs at 2.63 Å, none at 3.45 Å, all at 4.28 Å and none at 4.99 Å)", "energy_meV_per_magnetic_atom": -26}, {"order": "spins opposed in all of the Cr–Cr pairs at 2.63 Å, all at 3.45 Å, none at 4.28 Å and none at 4.99 Å", "energy_meV_per_magnetic_atom": -17.4}, {"order": "spins opposed in all of the Cr–Cr pairs at 2.63 Å, none at 3.45 Å, all at 4.28 Å and all at 4.99 Å", "energy_meV_per_magnetic_atom": -8.4}, {"order": "spins opposed in all of the Cr–Cr pairs at 2.63 Å, none at 3.45 Å, none at 4.28 Å and none at 4.99 Å", "energy_meV_per_magnetic_atom": -4.8}, {"order": "parallel spins", "energy_meV_per_magnetic_atom": 0}]}, "ground_state": {"method": "r²SCAN", "program": "dft", "energy_above_hull_meV_per_atom": 63}, "notes_on_the_results": {"notes": ["By their coarse meshes of k-points, the list's energies can be several meV off.", "The polarisation is averaged over about 0.1 eV, and is negative since it favours the minority spin.", "Spins are parallel out to 2.46 Å, and opposed in half of the Cr–Ni4 pairs at 2.48 Å and in none of the Ni2–Ni5 pairs at 2.50 Å. That leaves out the Ni atoms with smaller moments.", "This is the lowest state found from 18 collinear starts. The list's distances and energies, per magnetic atom, are from rougher runs with fewer k-points, on the structure relaxed from parallel spins. With the two compared states relaxed and with the full k-points, this state lies 30 meV per magnetic atom below parallel spins. The list leaves out further states, from −3.8 up. The atoms that count as magnetic here are all of the Cr and 72% of the Ni."]}}